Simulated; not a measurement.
{"formula": "Ca2BiInO6", "space_group": "P2_1/c", "property": "orbital make-up of the electronic states", "method": {"name": "r²SCAN, with Löwdin's projections of the states", "program": "our DFT code", "known_error": "In our tests on 61 crystals, our DFT code and VASP agreed within 0.05 eV on a centre and 1 point on a share nine times in ten, but another choice of orbitals often changes a share by 10 to 60% of itself, and typically moves a centre by 0.1 eV, or by 0.3 for an early metal's d and 0.7 for a metal's p."}, "notes": ["Our DFT code projects the states on free atoms' orbitals, made orthogonal by Löwdin's method, and our own script averages over energy, so counts and shares are approximate.", "A shell's centre is the mean energy of the middle 80% of its filled states, over all its element's atoms, and its marks are the means around their 10% and 90% points. Its count includes its share of the bonds, so a formally empty shell has one too.", "What a shell has below the lowest energy that is counted, as in the 2s bands of N, O and F, is left out, so its count can be short.", "Energies are from the valence-band top, and states are counted down to −12 eV, or −17 for Bi 6s and In 5s. A shell may have gaps between its marks, so its centre is a mean and needn't be a level. Weight in a distant band can pull a mark far out, and the centre too.", "The shares of the highest filled and the lowest empty state are means over any states that are degenerate with them. Those within 0.3 eV can differ, since a flatter band nearby can outweigh that state.", "The rest of the states lies in shells that aren't named, such as most elements' outer s, or in no orbital, as between the atoms. Most metals' empty p shells aren't projected on, so their neighbours' counts and shares take in part of that weight.", "The empty d shell of Ca is projected on for the shares, and not for the counts.", "The d shell of Ca is wide enough to take in part of the neighbours' states, so its weight in the filled states can be too high.", "These states are calculated without spin–orbit coupling, which would split Bi 6p and In 5p.", "The remaining notes are on the crystal's structure and ground state.", "The gap of an oxide of Zn, Cd, In or tetravalent Sn in r²SCAN is often half the real one."], "structure": {"cell": {"a": 5.609, "b": 5.832, "c": 9.799, "beta": 124.58}, "sites": [["Ca", "4e", 0.2692, 0.0585, 0.752], ["Bi", "2a", 0, 0, 0], ["In", "2d", 0.5, 0, 0.5], ["O", "4e", 0.1275, 0.0522, 0.246], ["O", "4e", 0.2544, 0.7022, 0.0651], ["O", "4e", 0.3628, 0.1935, 0.0591]], "relaxed_in": "r²SCAN", "starting_structure": "a calculated one from the Alexandria database"}, "values": {"filled_shells": {"Bi 6s": {"electrons_per_atom": 1.0, "centre_eV": -8.2, "lower_mark_eV": -9.3, "upper_mark_eV": -7.1}, "Bi 6p": {"electrons_per_atom": 1.1, "centre_eV": -3.5, "lower_mark_eV": -4.8, "upper_mark_eV": -1.9}, "In 5s": {"electrons_per_atom": 0.6, "centre_eV": -5.08, "lower_mark_eV": -13.4, "upper_mark_eV": -2.1}, "In 5p": {"electrons_per_atom": 0.7, "centre_eV": -2.63, "lower_mark_eV": -4.4, "upper_mark_eV": -1.3}, "O 2p": {"electrons_per_atom": 5.1, "centre_eV": -1.36, "lower_mark_eV": -3.9, "upper_mark_eV": -0.2}}, "shares_within_0.3_eV_of_the_valence_band_top_percent": {"O 2p": 95, "Ca 3d": 2, "the rest": 3}, "shares_within_0.3_eV_of_the_conduction_band_bottom_percent": {"O 2p": 49, "Bi 6s": 18, "In 5s": 10, "Ca 3d": 1, "In 5p": 1, "the rest": 22}, "shares_of_the_highest_filled_state_percent": {"O 2p": 96, "Ca 3d": 1, "the rest": 4}, "shares_of_the_lowest_empty_state_percent": {"O 2p": 48, "Bi 6s": 16, "In 5s": 10, "the rest": 26}}, "ground_state": {"method": "r²SCAN", "program": "our DFT code", "energy_above_hull_meV_per_atom": 0, "magnetic_order": "none"}, "run_times": {"this_property": ["Our DFT code, r²SCAN single point with density of states, 2 runs (20 atoms, 75 k-points, 700-point k-mesh for the density of states): 40 to 41 s each on 16 vCPUs (AMD EPYC).", "Of these, the runs added for the analysis of the shells (methods run: r²SCAN) used 11 vCPU-minutes.", "Of these, the runs added for the analysis of the band edges (methods run: r²SCAN) used 11 vCPU-minutes.", "A calculation may also rest on runs that weren't added for it."]}}